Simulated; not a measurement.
{"formula": "C22H26CdN4O6", "space_group": "C2", "property": "orbital make-up of the electronic states", "method": {"name": "r²SCAN+rVV10, with Löwdin's projections of the states", "program": "our DFT code", "known_error": "In our tests on 61 crystals, our DFT code and VASP agreed within 0.05 eV on a centre and 1 point on a share nine times in ten, but another choice of orbitals often changes a share by 10 to 60% of itself, and typically moves a centre by 0.1 eV, or by 0.3 for an early metal's d and 0.7 for a metal's p."}, "notes": ["Our DFT code projects the states on free atoms' orbitals, made orthogonal by Löwdin's method, and our own script averages over energy, so counts and shares are approximate.", "A shell's centre is the mean energy of the middle 80% of its filled states, over all its element's atoms, and its marks are the means around their 10% and 90% points. Its count includes its share of the bonds, so a formally empty shell has one too.", "What a shell has below the lowest energy that is counted, as in the 2s bands of N, O and F, is left out, so its count can be short.", "In our tests against measurement (in arXiv:1505.05245 and arXiv:2007.11150), r²SCAN put the d states of Zn and Cd 1.6 to 3.2 eV too high.", "Energies are from the valence-band top, and states are counted down to −12 eV, or −17 for Cd 4d. A shell may have gaps between its marks, so its centre is a mean and needn't be a level. Weight in a distant band can pull a mark far out, and the centre too.", "The shares of the highest filled and the lowest empty state are means over any states that are degenerate with them. Those within 0.3 eV can differ, since a flatter band nearby can outweigh that state.", "The rest of the states lies in shells that aren't named, such as most elements' outer s, or in no orbital, as between the atoms. Most metals' empty p shells aren't projected on, so their neighbours' counts and shares take in part of that weight.", "The remaining notes are on the crystal's structure and ground state.", "The gap in r²SCAN+rVV10 is typically 20 to 30% too narrow, by our tests."], "caution": "The crystal's structure or ground state is in some doubt; see the notes after the results.", "values": {"filled_shells": {"N 2p": {"electrons_per_atom": 3.9, "centre_eV": -4.9, "lower_mark_eV": -9.1, "upper_mark_eV": -0.6}, "H 1s": {"electrons_per_atom": 0.6, "centre_eV": -5.45, "lower_mark_eV": -9.5, "upper_mark_eV": -2.7}, "Cd 4d": {"electrons_per_atom": 10.0, "centre_eV": -6.19, "lower_mark_eV": -7.0, "upper_mark_eV": -4.6}, "C 2p": {"electrons_per_atom": 2.7, "centre_eV": -4.68, "lower_mark_eV": -8.9, "upper_mark_eV": -1.0}, "O 2p": {"electrons_per_atom": 4.7, "centre_eV": -2.92, "lower_mark_eV": -6.8, "upper_mark_eV": -0.4}}, "shares_within_0.3_eV_of_the_valence_band_top_percent": {"O 2p": 46, "N 2p": 24, "C 2p": 22, "H 1s": 2, "Cd 4d": 1, "the rest": 5}, "shares_within_0.3_eV_of_the_conduction_band_bottom_percent": {"C 2p": 86, "H 1s": 3, "O 2p": 1, "N 2p": 1, "the rest": 9}, "shares_of_the_highest_filled_state_percent": {"O 2p": 48, "N 2p": 28, "C 2p": 15, "Cd 4d": 2, "H 1s": 2, "the rest": 6}, "shares_of_the_lowest_empty_state_percent": {"C 2p": 83, "H 1s": 3, "O 2p": 1, "the rest": 12}}, "structure": {"cell": {"a": 27.44, "b": 5.269, "c": 7.535, "beta": 100.31}, "sites": [["N", "4c", 0.0515, 0, 0.9009], ["N", "4c", 0.0911, 0.245, 0.5178], ["H", "4c", -0.0008, 0.1162, 0.6818], ["H", "4c", 0.0518, 0.1585, 0.9793], ["H", "4c", 0.043, 0.8926, 0.6306], ["H", "4c", 0.086, 0.9231, 0.9283], ["H", "4c", 0.0851, 0.0779, 0.4477], ["H", "4c", 0.1257, 0.5955, 0.5324], ["H", "4c", 0.1418, 0.1877, 0.2605], ["H", "4c", 0.1284, 0.4395, 0.9885], ["H", "4c", 0.184, 0.2791, 0.4547], ["H", "4c", 0.157, 0.7757, 0.8064], ["H", "4c", 0.2278, 0.7051, 0.4561], ["H", "4c", 0.2219, 0.0803, -0.0521], ["H", "4c", 0.2576, 0.0402, 0.2705], ["Cd", "2a", 0, 0.7155, 0], ["C", "4c", 0.0382, 0.062, 0.7086], ["C", "4c", 0.0669, 0.2862, 0.6557], ["C", "4c", 0.0729, 0.5742, 0.2876], ["C", "4c", 0.1126, 0.4516, 0.431], ["C", "4c", 0.1555, 0.3499, 0.3456], ["C", "4c", 0.1568, 0.5697, 0.0515], ["C", "4c", 0.176, 0.5474, 0.2353], ["C", "4c", 0.1729, 0.7611, 0.9487], ["C", "4c", 0.2125, 0.7191, 0.3131], ["C", "4c", 0.209, 0.9318, 0.0274], ["C", "4c", 0.229, 0.9086, 0.2098], ["O", "4c", 0.0484, 0.4272, 0.1708], ["O", "4c", 0.0664, 0.8088, 0.2896], ["O", "4c", 0.0673, 0.491, 0.7357]], "relaxed_in": "r²SCAN+rVV10", "starting_structure": "a measured one from the Crystallography Open Database"}, "ground_state": {"method": "r²SCAN+rVV10", "program": "our DFT code", "energy_above_hull_meV_per_atom": 134, "magnetic_order": "none"}, "notes_on_the_results": {"notes": ["The remaining notes are on the crystal's structure and ground state.", "The crystal's relaxation moved far from the starting structure.", "Its volume ends 7% smaller than in the measured structure from which it began. The calculation leaves out thermal and zero-point expansion."]}, "run_times": {"this_property": ["Our DFT code, r²SCAN+rVV10 single point with density of states (59 atoms, 100 k-points, 968-point k-mesh for the density of states): 6.8 min on 16 vCPUs (AMD EPYC)."]}}